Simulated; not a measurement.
{"material": "amorphous Ge₃₇Se₅₅Te₈", "family": "infrared chalcogenide glasses", "design": {"base": "Se", "second": "Ge", "second_percent": 37, "third": "Te", "third_percent": 8, "fourth": null, "fourth_percent": 0}, "nominal_atomic_percent": {"Ge": 37.0, "Se": 55.0, "Te": 8.0}, "method": "One cell of this glass, which learned potentials quenched from the melt and DFT then relaxed. One cell's values scatter about the glass's. The melts were cooled under a load, which was chosen to bring six trial glasses near their measured densities. So fast a quench leaves more disorder than a real glass has, and the composition may really crystallise or unmix. VASP then calculated the cells in r²SCAN+rVV10 at one k-point, without spin. A cell counts as relaxed if no force is over 0.15 eV/Å. A learned potential proposes how the ions follow a strain or a field, and directions in which it slides are pinned. That can leave one cell's modulus a fifth too high. The moduli are Voigt's averages, an upper bound. Neighbours are counted within 0.4 Å of the sum of their covalent radii but not across four-membered rings, and their means are over the atoms. The mean bond length averages each kind of bond's median. The formation energy is from the elements' crystals and molecules, whose runs had their own cutoff and k-meshes, with no correction. The electrons' responses are plain r²SCAN's. The spectrum is of independent electrons on a finer mesh, with the empty bands raised by HSE06's shift. Tauc's line is fitted where α is 100,000 to 400,000 per cm. The index is at 1550 nm, from that spectrum alone. The index leaves out the defects' absorption, below the Tauc gap or under 0.25 eV in r²SCAN. A nearly gapless cell's index can be a fifth from the others'.", "check_against_measurements": {"summary": "Against measurements on chalcogenide films and glasses, this method's mean error, and its root-mean-square error in a change, were: density 3% low and 4% (32 cases, and 1 with no value); Young's modulus 14% low and 20% (32 cases); index 7% high and 11% (18 cases); dielectric constant κ 4% high and 24% (8 cases, and 2 with no value); Tauc gap 22% low and 29% (27 cases). Over amorphous materials of all sorts, they were 1% high and 2% for 50 bond lengths, and 1% high and 13% for 53 coordination numbers. Between like materials the Tauc gap did no better than predicting no change. There were too few cases to judge dielectric constant κ. No formation energy or thermal conductivity was compared.", "properties": {"density": {"bar": "met", "least_change_taken_as_resolved": "10%"}, "Young's modulus": {"bar": "missed, with an error in a change of 20%, against a bar of 13% and 44% for predicting no change", "least_change_taken_as_resolved": "22%"}, "refractive index": {"bar": "missed, with an error in a change of 11%, against a bar of 3.5% and 22% for predicting no change", "least_change_taken_as_resolved": "13%"}, "mean bond length": {"bar": "missed, with an error in a change of 2.7% among films, against a bar of 2% and 22% for predicting no change", "least_change_taken_as_resolved": "4%"}, "mean coordination number": {"bar": "missed, with an error in a change of 13% (15% among films), against a bar of 10% and 69% for predicting no change", "least_change_taken_as_resolved": "17%"}}, "failed": {"Tauc gap, between like materials": "an error in a change of 29%, against a bar of 9% and 24% for predicting no change"}}, "atoms_in_the_cell": {"Ge": 37, "Se": 55, "Te": 8}, "density_g_per_cm3": 4.395, "youngs_modulus_gpa": 19.201, "mean_coordination": 2.74, "mean_bond_length_angstrom": 2.422, "formation_energy_ev_per_atom": -0.159, "bulk_modulus_gpa": 14.639, "shear_modulus_gpa": 7.492, "failures": [], "structure_from_the_learned_potential": {"cubic_cell_side_angstrom": 14.439, "positions_angstrom": {"Ge": [[12.502, 2.285, 6.045], [13.895, 14.034, 8.121], [7.227, 13.209, 13.109], [10.973, 5.818, 2.523], [0.778, 8.705, 8.247], [1.114, 4.006, 9.859], [4.944, 13.782, 4.092], [7.162, 12.44, 5.632], [13.556, 5.669, 7.49], [2.169, 11.956, 8.244], [1.141, 11.668, 10.403], [7.15, 3.352, 10.709], [7.735, 8.638, 6.271], [2.672, 10.991, 2.861], [1.24, 3.174, 0.328], [11.809, 12.045, 9.335], [6.173, 1.447, 7.234], [4.437, 11.829, 11.194], [10.638, 5.809, 0.084], [12.765, 0.869, 14.154], [14.199, 5.205, 0.832], [5.657, 10.956, 14.435], [4.959, 3.302, 0.628], [5.86, 3.519, 4.445], [0.301, 9.016, 1.43], [12.572, 0.658, 3.308], [10.601, 14.391, 12.299], [9.833, 0.43, 8.102], [7.921, 4.063, 1.281], [2.424, 3.353, 12.588], [2.553, 5.517, 4.414], [9.688, 8.179, 12.036], [8.468, 7.052, 9.465], [5.095, 7.3, 5.512], [8.932, 4.314, 7.812], [1.413, 5.457, 6.697], [12.054, 9.345, 3.013]], "Se": [[1.352, 10.958, 0.715], [8.557, 0.741, 13.163], [14.31, 1.71, 4.607], [9.262, 2.439, 9.498], [6.846, 5.329, 9.021], [9.52, 7.545, 7.371], [5.288, 13.339, 0.024], [1.852, 3.348, 7.714], [7.744, 2.814, 6.059], [4.392, 11.489, 8.829], [8.807, 10.778, 5.977], [10.434, 7.78, 3.781], [9.19, 4.389, 3.287], [12.388, 12.499, 7.085], [4.679, 9.895, 12.501], [12.843, 1.695, 8.367], [4.497, 1.383, 5.453], [13.666, 13.209, 10.49], [13.13, 8.011, 7.283], [11.813, 4.565, 6.183], [11.636, 1.901, 1.499], [2.418, 12.869, 11.973], [4.577, 5.006, 6.06], [9.17, 7.684, 14.283], [10.279, 6.228, 10.762], [2.537, 5.316, 11.259], [7.351, 13.8, 7.663], [3.093, 7.94, 4.545], [9.386, 3.902, 13.885], [13.417, 5.073, 9.795], [13.282, 12.889, 2.77], [6.757, 1.982, 1.48], [11.989, 1.855, 12.106], [11.925, 13.09, 13.781], [12.457, 8.891, 0.71], [1.295, 10.444, 6.701], [5.688, 8.581, 7.442], [0.635, 0.831, 0.233], [6.001, 5.443, 0.88], [1.707, 14.152, 7.45], [2.375, 6.981, 8.33], [14.269, 9.04, 3.785], [0.831, 9.352, 10.611], [9.905, 13.232, 10.233], [6.375, 13.144, 10.917], [1.157, 1.998, 11.115], [7.772, 8.871, 10.802], [4.594, 2.397, 12.912], [7.306, 13.693, 3.629], [7.102, 7.539, 4.275], [4.86, 11.901, 5.558], [2.991, 3.118, 1.957], [13.193, 5.127, 3.01], [11.627, 9.77, 9.581], [12.709, 5.546, 13.397]], "Te": [[8.271, 11.057, 14.059], [4.966, 9.729, 2.07], [1.686, 6.943, 0.707], [11.092, 11.711, 3.555], [5.086, 2.202, 9.385], [10.559, 0.946, 4.945], [2.971, 13.714, 2.525], [11.728, 9.78, 12.154]]}}, "structure_relaxed_by_dft": {"cubic_cell_side_angstrom": 14.49, "positions_angstrom": {"Ge": [[12.056, 2.647, 5.885], [13.86, 14.274, 8.124], [7.254, 13.239, 13.225], [11.094, 5.806, 2.64], [0.923, 8.98, 8.303], [1.094, 4.176, 9.99], [4.768, 13.564, 4.035], [7.05, 12.344, 5.583], [13.649, 5.99, 7.652], [2.204, 12.259, 8.265], [1.2, 11.964, 10.435], [7.573, 3.24, 10.284], [7.787, 8.635, 6.349], [2.588, 10.842, 2.672], [1.293, 3.165, 0.369], [11.861, 12.187, 9.588], [6.189, 1.28, 7.037], [4.492, 12.132, 11.172], [10.717, 5.734, 0.219], [12.808, 0.822, 14.4], [14.298, 5.16, 0.883], [5.621, 10.911, 14.38], [5.021, 3.289, 0.767], [5.443, 3.271, 4.298], [0.284, 8.958, 1.331], [12.516, 0.487, 3.576], [10.693, 14.306, 12.501], [10.319, 0.285, 7.62], [8.041, 3.976, 1.503], [2.488, 3.425, 12.689], [2.419, 5.57, 4.524], [9.794, 8.097, 12.143], [8.531, 7.04, 9.52], [5.138, 7.248, 5.517], [8.758, 4.518, 7.094], [1.428, 5.686, 6.866], [12.154, 9.333, 3.019]], "Se": [[1.278, 10.9, 0.516], [8.685, 0.61, 13.469], [14.117, 1.726, 4.799], [9.474, 2.714, 8.685], [6.927, 5.358, 8.915], [9.642, 7.689, 7.5], [5.305, 13.303, 0.09], [1.819, 3.539, 7.853], [7.523, 2.686, 5.648], [4.464, 11.913, 8.795], [8.782, 10.792, 6.026], [10.571, 7.76, 3.885], [9.397, 4.302, 3.458], [12.386, 12.569, 7.275], [4.654, 10.089, 12.326], [12.556, 1.726, 8.305], [4.323, 1.097, 5.486], [13.752, 13.472, 10.542], [13.357, 8.331, 7.328], [11.921, 5.097, 6.346], [11.624, 1.752, 1.718], [2.486, 13.128, 12.03], [4.491, 4.983, 6.033], [9.265, 7.602, 14.398], [10.304, 6.15, 10.836], [2.629, 5.393, 11.369], [7.438, 13.776, 7.475], [3.181, 7.956, 4.49], [9.446, 3.831, 14.112], [13.517, 5.332, 9.952], [13.352, 12.831, 2.945], [6.801, 1.918, 1.638], [11.979, 1.807, 12.375], [12.113, 13.05, 13.948], [12.482, 8.692, 0.719], [1.388, 10.7, 6.728], [5.704, 8.573, 7.456], [0.665, 0.84, 0.25], [6.107, 5.386, 1.238], [1.599, 14.391, 7.385], [2.507, 7.232, 8.431], [14.423, 9.053, 3.708], [0.937, 9.643, 10.646], [9.97, 13.351, 10.428], [6.411, 13.492, 11.04], [1.1, 2.148, 11.236], [7.878, 8.841, 10.946], [4.697, 2.535, 13.041], [7.11, 13.504, 3.521], [7.214, 7.432, 4.384], [4.767, 11.68, 5.512], [3.014, 3.196, 2.052], [13.336, 5.136, 3.07], [11.776, 9.894, 9.757], [12.754, 5.403, 13.535]], "Te": [[8.239, 10.981, 13.988], [4.845, 9.499, 1.83], [1.737, 6.901, 0.689], [11.141, 11.658, 3.645], [5.248, 2.244, 9.159], [10.205, 0.286, 4.783], [2.808, 13.579, 2.466], [11.836, 9.709, 12.32]]}}, "run_times": ["melt and quench on a learned NEP in LAMMPS, and an anneal on PET-MAD-S 1.6, 6 runs (100 atoms): 825 to 1,157 s each on 4 vCPUs (AMD EPYC, Intel Xeon).", "r²SCAN+rVV10 relaxation in VASP, 6 runs (100 atoms): 399 to 3,222 s each on 16 vCPUs (AMD EPYC, Intel Xeon).", "r²SCAN response to a field in VASP, 4 runs (100 atoms): 1,112 to 3,318 s each on 16 vCPUs (AMD EPYC, Intel Xeon).", "r²SCAN+rVV10 force constants in VASP, 4 runs (100 atoms): 467 to 576 s each on 16 vCPUs (AMD EPYC, Intel Xeon).", "r²SCAN+rVV10 elastic constants in VASP, 6 runs (100 atoms): 548 to 1,417 s each on 16 vCPUs (AMD EPYC, Intel Xeon).", "HSE06 levels in VASP, 4 runs (100 atoms): 163 to 288 s each on 16 vCPUs (AMD EPYC).", "r²SCAN optical spectrum in VASP, 4 runs (100 atoms): 487 to 555 s each on 16 vCPUs (AMD EPYC, Intel Xeon)."]}